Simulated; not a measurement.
{"formula": "Ba5Bi2O10", "space_group": "Cc", "property": "surface energy and band edges", "of": {"face": "(0 0 1)", "terminations": ["half a plane of O, with Ba at 0.41 Å and 2 O at 1.94 Å beneath it as cut", "half a plane of O, with Ba at 0.41 Å and O at 1.82 Å beneath it as cut"]}, "method": {"name": "r²SCAN on a slab, with HSE06 for the band edges that are marked so", "program": "dft", "known_error": "In our tests on ten faces, ionisation energies were on average 0.4 eV off in HSE06 and 0.8 in r²SCAN, and up to 1.1 and 1.7 too low (MgO), and seven faces' affinities 0.3 and 0.4 eV off on average, and up to 0.9 and 1.2; the surface energy is untested."}, "notes": ["The cut leaves half of one plane on each side, and a face that ends in a whole plane can have very different values.", "The cut breaks 17.7 Ba–O (2.51 to 2.96 Å) bonds per nm², for the two new faces together.", "The slab's two sides differ, so its energy and stress are their means, and any pair of numbers is in the order of the terminations.", "The slab is bare and stoichiometric. A learned potential (PET-OMat) chose its cut and starting positions, from which r²SCAN relaxed it, with its middle held. A reconstruction may have been missed.", "The remaining notes are on the crystal's structure and ground state.", "The gap in r²SCAN is typically 20 to 30% too narrow, by our tests."], "caution": "Some of these results are doubtful; see the notes after them.", "values": {"mean_surface_energy_J_per_m2": 0.56, "ionisation_energy_eV": [3.17, 3.19], "electron_affinity_eV": [1.3, 1.32], "ionisation_energy_hse06_eV": [3.79, 3.81], "electron_affinity_hse06_eV": [1.0, 1.02], "mean_tensile_surface_stress_averaged_over_directions_N_per_m": 0.6, "outer_atoms_move_out_from_slab_middle_A": [{"O": -0.44}, {"O": -0.44}]}, "structure": {"cell": {"a": 6.254, "b": 10.869, "c": 18.474, "beta": 88.55}, "sites": [["Ba", "4a", 0, 0.0088, 0], ["Ba", "4a", 0.0223, 0.0145, 0.7442], ["Ba", "4a", 0.0226, 0.3175, 0.8951], ["Ba", "4a", 0.0475, 0.3409, 0.3507], ["Ba", "4a", 0.505, 0.1685, 0.6235], ["Bi", "4a", 0.0241, 0.3473, 0.7042], ["Bi", "4a", 0.4951, 0.1716, 0.0416], ["O", "4a", 0.0899, 0.4811, 0.2439], ["O", "4a", 0.182, 0.2136, 0.4779], ["O", "4a", 0.2532, 0.3829, 0.6112], ["O", "4a", 0.2119, 0.2353, 0.0032], ["O", "4a", 0.2562, 0.2541, 0.7586], ["O", "4a", 0.2699, 0.1843, 0.2745], ["O", "4a", 0.3157, 0.067, 0.1256], ["O", "4a", 0.4463, 0.4184, 0.3729], ["O", "4a", 0.5182, 0.0174, 0.9781], ["O", "4a", 0.4655, 0.3077, 0.132]], "relaxed_in": "r²SCAN", "starting_structure": "a guess, made by putting other elements into another crystal's structure, and relaxing or resizing it with learned potentials", "slab": {"atoms": 136, "thickness_A": 36.9, "surface_cell": {"a": 6.27, "b": 10.84, "gamma": 89.8}}}, "ground_state": {"method": "r²SCAN", "program": "dft", "energy_above_hull_meV_per_atom": 5, "magnetic_order": "none"}, "notes_on_the_results": {"notes": ["Relaxing forms new Ba–O bonds of 2.43 Å in place of severed ones.", "It moves O atoms by up to 1.5 Å, so the values are of a face that has rearranged, and may no longer end as it was cut.", "The surface energy isn't converged with thickness: a thinner slab gives 0.61 J/m².", "The values leave out spin–orbit coupling, which takes the crystal's gap from 1.87 to 1.89 eV, and can move both band edges.", "The remaining notes are on the crystal's structure and ground state.", "The crystal's relaxation moved far from the starting structure."]}, "run_times": {"this_property": ["The learned potential PET-OMat, first guess at the structure, which DFT may not use (34 atoms): 15 s on 4 vCPUs (Intel Xeon).", "The learned potential PET-OMat, screening and relaxations of candidate slabs, 5 runs: from 1.9 min (at most 128 atoms, 1 face) to 11 min (at most 128 atoms, 12 faces) on 16 vCPUs, summing to 21 min.", "r²SCAN relaxation in a fixed cell, 6 runs (cell with vacuum): from 44 s (68 atoms, 3 k-points, 7 steps) to 4.1 min (136 atoms, 6 k-points, 9 steps) on 16 vCPUs, summing to 9.1 min.", "r²SCAN single point, 25 runs: from 16 s (34 atoms, 40 k-points) to 13 min (136 atoms, 45 k-points, cell with vacuum) on 16 vCPUs, summing to 75 min.", "r²SCAN single point with band energies, 3 runs (8 k-points, cell with vacuum): from 2.9 min (102 atoms, bands at 11 k-points) to 3.8 min (136 atoms, bands at 17 k-points) on 16 vCPUs (AMD EPYC), summing to 9.6 min.", "r²SCAN single point with band energies, 2 runs (34 atoms, bands at 1 k-point): 29 s (12 k-points) and 34 s (16 k-points) on 4 vCPUs (AMD EPYC).", "HSE06 single point with band energies (34 atoms, 16 k-points, bands at 1 k-point): 57 s on 32 vCPUs (AMD EPYC).", "HSE06 single point, 2 runs (68 atoms, cell with vacuum): 56 s (2 k-points) and 2.5 min (4 k-points) on 16 vCPUs (AMD EPYC).", "Together these used 32 vCPU-hours.", "These runs were for 7 cuts of its faces together."]}}